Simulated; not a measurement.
{"formula": "Zr3Ni5", "space_group": "Cmcm", "property": "electric field gradients and quadrupole couplings", "method": {"name": "r²SCAN", "program": "our DFT code", "known_error": "In our tests on 74 crystals, 83 quadrupole couplings of various elements lay typically 10% from the measured ones, and within 25% four times in five, though small ones can be far off."}, "notes": ["The gradients are for atoms at rest. Vzz is the tensor's principal value of largest size. A coupling is the size of eQVzz/h, for the isotope's tabulated quadrupole moment Q (Stone, IAEA, INDC(NDS)-0833, 2021). A site's number counts its element's sites in the structure's order."], "caution": "Some of these results are doubtful; see the notes after them.", "structure": {"cell": {"a": 8.246, "b": 6.401, "c": 8.944}, "sites": [["Zr", "4c", 0, 0.1507, 0.25], ["Zr", "8e", 0.2983, 0, 0], ["Ni", "4c", 0, 0.5503, 0.25], ["Ni", "8f", 0, 0.1749, 0.5575], ["Ni", "8g", 0.2146, 0.7955, 0.25]], "relaxed_in": "r²SCAN", "starting_structure": "a calculated one from the Alexandria database"}, "values": {"sites": {"Zr1": {"Vzz_1e21_V_per_m2": 4.03, "asymmetry": 0.64, "isotope": "91Zr", "quadrupole_coupling_size_MHz": 17.2, "highest_NQR_line_MHz": 4.82}, "Zr2": {"Vzz_1e21_V_per_m2": 1.25, "asymmetry": 0.6, "isotope": "91Zr", "quadrupole_coupling_size_MHz": 5.32, "highest_NQR_line_MHz": 1.5}, "Ni1": {"Vzz_1e21_V_per_m2": -2.2, "asymmetry": 0.75, "Vzz_axis": "along c", "isotope": "61Ni", "quadrupole_coupling_size_MHz": 8.63, "highest_NQR_line_MHz": 4.7}, "Ni2": {"Vzz_1e21_V_per_m2": 3.6, "asymmetry": 0.8, "Vzz_axis": "towards a neighbouring Zr", "isotope": "61Ni", "quadrupole_coupling_size_MHz": 14.1, "highest_NQR_line_MHz": 7.76}, "Ni3": {"Vzz_1e21_V_per_m2": 3.36, "asymmetry": 0.69, "Vzz_axis": "towards a neighbouring Zr", "isotope": "61Ni", "quadrupole_coupling_size_MHz": 13.2, "highest_NQR_line_MHz": 7.1}}}, "ground_state": {"method": "r²SCAN", "program": "our DFT code", "energy_above_hull_meV_per_atom": 33, "magnetic_order": "none"}, "notes_on_the_results": {"notes": ["By Löwdin's projections, Ni1's d orbitals hold 8.81 electrons, and dxy + dx²−y² − (dxz + dyz)/2 − dz² is −0.02, with z along the axis of Vzz; Ni2's d orbitals hold 8.84 electrons, and dxy + dx²−y² − (dxz + dyz)/2 − dz² is −0.03, with z along the axis of Vzz; Ni3's d orbitals hold 8.84 electrons, and dxy + dx²−y² − (dxz + dyz)/2 − dz² is 0.00, with z along the axis of Vzz. These counts move charge from anions to cations, so they compare only between sites with like neighbours, and to about 0.03 electron. A positive imbalance makes Vzz more positive, but uneven p orbitals, which aren't counted, often outweigh it.", "The gradient at Ni1, Ni2 and Ni3 is less sure than the known error says. In our repeats of gradients over 0.3 × 10²¹ V/m² that passed our other checks, our DFT code's and VASP's sizes differed by over a quarter at 17 of 48 sites of Ni and 12 of 44 of Ir, against 4% of all others.", "At Zr1 and Zr2, a coarser mesh of k-points may change the gradient by up to a quarter, or by 0.04 × 10²¹ V/m² where it is small."]}, "run_times": {"this_property": ["Our DFT code, r²SCAN single point with electric field gradients, 2 runs (16 atoms): 13 s (400 k-points) and 33 s (800 k-points) on 16 vCPUs (AMD EPYC).", "Our DFT code, r²SCAN single point (16 atoms, 400 k-points): 22 s on 16 vCPUs (AMD EPYC).", "Together these used 18 vCPU-minutes."]}}